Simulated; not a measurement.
{"formula": "NbICl3", "space_group": "Immm", "property": "Bader charges", "method": {"name": "r²SCAN+rVV10, with Bader's analysis of the density", "program": "our DFT code", "known_error": "In our tests on over 100 crystals, our DFT code's and VASP's mean charges of an element differed by 0.01 e in the median, and by about 0.3 e at most, in perchlorates, where our DFT code's match a calculation with all the electrons."}, "notes": ["Sites are numbered by element in the order of the structure's list, and are given only where an element's atoms differ by 0.05 e or more.", "A Bader charge is not an oxidation state: in a salt it's usually smaller, and in an alloy it also counts how the atoms share the space.", "Our own script averages the atoms' charges, and gives any maximum of the density on a bond between two like atoms of a non-metal or metalloid to those atoms.", "The values leave out spin–orbit coupling.", "The remaining notes are on the crystal's structure and ground state.", "The gap of a halide in r²SCAN+rVV10 is typically 25 to 35% too narrow, by our tests."], "structure": {"cell": {"a": 7.073, "b": 8.111, "c": 9.868}, "sites": [["Nb", "4e", 0.2242, 0, 0], ["I", "4i", 0, 0, 0.2279], ["Cl", "4j", 0.5, 0, 0.1666], ["Cl", "8n", 0.2418, 0.2854, 0]], "relaxed_in": "r²SCAN+rVV10", "starting_structure": "a calculated one from the Open Quantum Materials Database"}, "values": {"mean_charges_e": {"Nb": 1.93, "I": -0.26, "Cl": -0.56}, "charges_of_unlike_sites_e": {"Cl1": -0.6, "Cl2": -0.53}, "mean_basin_volumes_Å3": {"Nb": 12.8, "I": 39.6, "Cl": 29.6}}, "ground_state": {"method": "r²SCAN+rVV10", "program": "our DFT code", "energy_above_hull_meV_per_atom": 14, "magnetic_order": "none"}, "notes_on_the_results": {"notes": ["The remaining notes are on the crystal's structure and ground state.", "The crystal's relaxation began in space group C2/m with 10 atoms in the primitive cell, and ended within 0.03 Å of the higher symmetry of space group Immm."]}, "run_times": {"this_property": ["Our DFT code, r²SCAN+rVV10 single point with Bader charges (10 atoms, 144 k-points): 11 s on 16 vCPUs (Intel Xeon)."]}}